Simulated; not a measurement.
{"formula": "Sr3As4", "space_group": "Fdd2", "property": "electronic permittivity and Born charges", "method": {"name": "HSE06 perturbation theory, with the ions held, on the structure from r²SCAN+rVV10", "program": "dft", "known_error": "In our tests of HSE06 on 19 crystals without moments, the electronic permittivity was typically 2% from the measured one, and at worst 35% too low."}, "notes": ["Those differ slightly, which adds to the error of any difference between the runs, and can by itself fail a check.", "The structure's stability wasn't tested in HSE06."], "caution": "Some of these results are doubtful; see the notes after them.", "values": {"electronic_permittivity": null, "refractive_index": null, "principal_refractive_indices": null, "birefringence": null, "reflectance_below_the_gap": null, "electronic_polarisability_Å3_per_formula_unit": null, "electronic_permittivity_tensor": null, "born_charges_e": null}, "structure": {"cell": {"a": 14.845, "b": 17.854, "c": 5.975}, "sites": [["Sr", "8a", 0, 0, 0], ["Sr", "16b", 0.002, 0.1672, 0.4745], ["As", "16b", 0.0859, 0.3299, 0.4811], ["As", "16b", 0.0859, 0.4978, 0.001]], "relaxed_in": "r²SCAN+rVV10", "starting_structure": "a measured one from the Crystallography Open Database"}, "ground_state": {"method": "r²SCAN+rVV10", "program": "dft", "energy_above_hull_meV_per_atom": 0, "magnetic_order": "none"}, "notes_on_the_results": {"notes": ["The numbers that follow are only as calculated, and are too unsure to count as results. The response to a field didn't converge with the k-points of our usual mesh, and no finer one was run.", "Electronic permittivity ε∞, with the ions held: 10.41 along a, 8.09 along b and 7.64 along c, with a mean of 8.71. Well below the gap and above the vibrations, the mean gives a refractive index of 2.951, and the birefringence is 0.463.", "Born charges in e, as means over directions: Sr1 +2.16 (principal values +1.08, +2.68 and +2.74), Sr2 +2.39 (principal values +1.80, +2.60 and +2.79), As1 −2.51 (principal values −3.42, −2.25 and −1.87), As2 −0.96 (principal values −1.72, −1.24 and +0.08).", "Where the gap without exact exchange is narrow or closed, as it is here, HSE06's electronic permittivity can be far off.", "The remaining notes are on the crystal's structure and ground state.", "At its size, the gap in r²SCAN+rVV10 is typically 20 to 40% too narrow, by our tests, and can be under half the real one."]}, "run_times": {"this_property": ["HSE06 single point (14 atoms, 24 k-points): 39 s on 16 vCPUs (AMD EPYC).", "HSE06 DFPT permittivity and Born charges with their ground state (14 atoms, 24 k-points): 21 min on 32 vCPUs (AMD EPYC).", "r²SCAN DFPT permittivity and Born charges with their ground state (14 atoms, 24 k-points): 2.9 min on 16 vCPUs (AMD EPYC).", "r²SCAN DFPT permittivity and Born charges with their ground state (14 atoms, 81 k-points, further k-points of its own for the field's response): 1.8 min on 16 vCPUs (AMD EPYC).", "Together these used 13 vCPU-hours."]}}